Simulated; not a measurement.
{"step": "CH3CH(CH3)O* → CH3CH(CH2)O* + H*", "face": "Ti₅Si₃(0001)", "about": "Part of a network of reactions for the thermal atomic layer deposition of Ti5Si3 on itself. The slab was cut from the crystal at rev-vdW-DF2's lattice (a = 7.444, c = 5.105 Å), and is 7.7 Å thick, with its lowest 53% of atoms held and Si and Ti outermost. In rev-vdW-DF2 it had the lowest surface energy of 13 endings of 3 low-index faces that aren't polar, each in its smallest cell, at chemical potentials midway between those of the film's equilibria with its two neighbouring solids. It's a magnet in rev-vdW-DF2, with up to 0.3 μB on an atom, and the learned potentials that proposed its structures take no spin. In rev-vdW-DF2's tests of this slab with Cl, CO and an adatom, a finer k-mesh than the energies' moved an energy of adsorption by up to 0.005 eV (0.2%), and more held layers by 0.08 eV (3.8%), where the percentages are of those energies' mean size. The moments lie in the slab's held underside, and the calculated crystal has none. They vary by a few μB a cell with the method and the k-mesh, at little cost in energy. r²SCAN+rVV10 would make the clean slab a stronger magnet, and 10 meV an atom lower than without spin, but that state isn't used.", "method": "Plane-wave PAW DFT in our DFT code. rev-vdW-DF2 made the structures and vibrations, from starts that learned potentials proposed, and r²SCAN+rVV10, optB88-vdW and RPBE are single points on those structures. optB88-vdW is close kin to rev-vdW-DF2, so their agreement shows little, and RPBE has no dispersion, so it binds large fragments too weakly. A star marks what is adsorbed. Each fragment is alone in its cell on a clean face, where a film that grows is crowded and rough. Energies are electronic, with no zero-point energy unless they say so. The slab is Ti54Si36, with its lowest 48 atoms held, in a cell of 1.44 nm² by 25 Å, with a dipole correction. Its k-mesh is 2×2 shifted for structures and 3×3 shifted for energies, which are extrapolated from a Gaussian smearing of 0.2 eV. Each energy had a search for lower electronic states. rev-vdW-DF2's also tested for a magnet, and the other methods have spin only where it found one. Wavenumbers are with the slab held still, so by the reduced mass the stretch of a bond to one of its atoms is too low, by up to about half where that atom is much the lighter. Reactants and products are each at their lowest found, and apart, from runs that aren't among those timed here. Atoms count as bonded within 1.22 times the sum of their covalent radii plus 0.1 Å, and hollows of different stacking aren't told apart.", "search": "The learned potential PET-MAD began 18 scans and 40 guesses with the bonds half made, and refined the lowest, which it also tried at 24 other places. Another learned potential climbed from 32 copies of the lowest tops. DFT tried 1 of the lowest paths, and a lower one may exist. Moves between sites and conformers are taken to be faster than the step. One calculator jumped between all these structures, which is the likely cause of any warning on its trajectory's energy.", "known_errors": ["Against 15 barriers of small molecules on Ru, Rh, Ir and NiAl, derived from measurements (three are those of functionals that match molecular beams, one of them RPBE), the mean absolute error was 0.41 eV (46% of the mean size) in rev-vdW-DF2, 0.50 (55%) in r²SCAN+rVV10, 0.35 (39%) in optB88-vdW and 0.16 (18%) in RPBE. On average rev-vdW-DF2 put the 7 from the gas 0.56 eV (77%) too low, the 5 splittings on the surface 0.29 eV (31%) too low and the 3 recombinations 0.28 eV (22%) too high. In rev-vdW-DF2, 29 differences between them of over 0.2 eV (0.87 on average) were 58% off, and 86% had the right sign. So rev-vdW-DF2 missed our pass mark (0.2 eV and 25%, with differences under 50% off and 85% right in sign). RPBE met it. Trends between faces are barely tested. No measured case had a halogen, a precursor or a large ligand, or was on Mo or a silicide.", "A random 162 steps were searched again on PET-MAD alone, about three times as hard and from another seed. In rev-vdW-DF2 its top was over 0.1 eV lower (about 14% of a typical barrier) in 24, and that much higher in 11. Only 10 of the lower ones were converged saddles that lead to the products, and those were at most 0.5 eV lower.", "As a test of the program alone, VASP made r²SCAN+rVV10 single points on the same structures for 1099 steps of smaller fragments without spin. Its barriers differed from our DFT code's by a mean 0.004 eV (0.6% of their mean size), and by at most 0.03."], "outcome": "The top is a saddle that was converged on DFT's forces, with a negative curvature along its mode. DFT relaxations from its two sides gave the structures before and after it. Those could stop at 0.05 eV/Å, so either may be a shelf and no true minimum.", "top_above_the_reactants_eV": {"rev-vdW-DF2": 1.0, "r²SCAN+rVV10": 1.06, "optB88-vdW": 1.05, "RPBE": 1.14, "range": "0.14 eV, 13% of their mean size (0.06 eV without RPBE)"}, "reaction_energy_eV": {"rev-vdW-DF2": -0.63, "r²SCAN+rVV10": -0.67, "optB88-vdW": -0.56, "RPBE": -0.36, "range": "0.31 eV, 56% of their mean size (0.11 eV without RPBE)", "signs": "agree"}, "rates": {"about": "By transition-state theory, at kT/h over the highest in free energy of the top and the two sides, with no tunnelling, diffusion or count of equivalent paths. Where two fragments meet, a constant is per site, and is to be multiplied by both coverages. The adsorbate's atoms vibrate harmonically on a rigid slab, with imaginary modes and those under 50 cm⁻¹ raised to that, which understates the entropy of what is loosely bound.", "°C": [200, 300, 400], "forward": {"rev-vdW-DF2_zero_point_change_to_the_top_eV": -0.17, "rev-vdW-DF2_prefactor_over_the_top_at_300_°C_per_s": "1.1e+12", "log10_rate_constant_per_s": {"rev-vdW-DF2": [3.1, 4.7, 5.8], "r²SCAN+rVV10": [2.5, 4.2, 5.4], "optB88-vdW": [2.6, 4.3, 5.5], "RPBE": [1.7, 3.5, 4.8], "range": [1.4, 1.2, 1.0], "range_without_RPBE": [0.6, 0.5, 0.4]}}, "backward": {"rev-vdW-DF2_zero_point_change_to_the_top_eV": -0.04, "rev-vdW-DF2_prefactor_over_the_top_at_300_°C_per_s": "1.2e+13", "log10_rate_constant_per_s": {"rev-vdW-DF2": [-3.9, -0.9, 1.3], "r²SCAN+rVV10": [-4.9, -1.7, 0.5], "optB88-vdW": [-3.7, -0.7, 1.4], "RPBE": [-2.5, 0.3, 2.2], "range": [2.4, 2.0, 1.7], "range_without_RPBE": [1.2, 1.0, 0.9]}}}, "in_rev-vdW-DF2": {"apart": {"CH3CH(CH3)O*": "O to 3 Ti", "CH3CH(CH2)O*": "C to 1 Si and 1 Ti; C to 1 Ti; O to 3 Ti", "H*": "H to 3 Ti"}, "along_the_path": {"before": {"eV_against_the_top_on_the_structures_mesh": -1.01, "parting_C7–H9_Å": 1.1, "bonded": "O to 3 Ti"}, "top": {"eV_against_the_top_on_the_structures_mesh": 0.0, "parting_C7–H9_Å": 1.68, "bonded": "C to 1 Ti; H to 1 Si and 1 Ti; O to 3 Ti"}, "after": {"eV_against_the_top_on_the_structures_mesh": -1.25, "parting_C7–H9_Å": 2.81, "bonded": "H to 1 Si and 1 Ti; O to 3 Ti"}}, "at_the_top": {"bonds_to_the_slab_Å": {"C7–Ti(s)": [2.3], "H9–Si(s)": [1.74], "H9–Ti(s)": [1.85], "O11–Ti(s)": [2.04, 2.04, 2.16]}, "own_bonds_Å": {"C1–C5": 1.51, "C5–C7": 1.5, "C5–O11": 1.52}, "bader_charge_e": -1.3, "bader_charges_e": {"C1": 0.01, "C5": 0.36, "C7": -0.28, "O11": -1.18}, "work_function_eV": {"clean": 4.54, "with_it": 4.07}, "d_band_centre_of_the_bonded_atoms_when_clean_eV": 0.95, "moment_of_the_cell_μB": {"clean": 2.07, "with_it": 1.82}, "largest_move_of_a_slab_atom_Å": 0.26, "wavenumbers_cm-1": "666i 75 115 191 210 249 321 341 394 458 575 617 711 811 874 926 957 1003 1100 1156 1269 1305 1355 1376 1435 1437 1450 2920 2928 2963 2994 3016 3040", "structure_Å": "C1 0.00 0.00 3.08; H2 0.01 -0.26 4.15; H3 -0.99 -0.27 2.68; H4 0.14 1.09 2.99; C5 1.09 -0.76 2.35; H6 2.09 -0.48 2.72; C7 0.90 -2.25 2.28; H8 1.83 -2.83 2.35; H9 -0.38 -2.23 1.19; H10 0.15 -2.65 2.97; O11 1.08 -0.28 0.91; Ti(s) 1.03 -2.23 -0.02; Si(s) -1.50 -1.95 -0.12; Ti(s) -0.46 0.47 -0.21; Ti(s) 2.62 0.46 -0.21"}}, "notes": ["Past the top further bonds part, to give CH3CHCH2* + H* + O*, so the path doesn't end at the equation's products, and any backward rate follows only from detailed balance."], "doubts": ["Some of these results are doubtful; see the notes after them."], "notes_on_the_results": {"doubts": ["CH3CH(CH3)O* has no spin in r²SCAN+rVV10, which would make the slab a stronger magnet. Its energy includes rev-vdW-DF2's change with spin less the clean slab's, of -0.03 eV.", "CH3CH(CH3)O* had the program's warning on its electronic state: unconfirmed state.", "CH3CH(CH2)O* has no spin in r²SCAN+rVV10, which would make the slab a stronger magnet. Its energy includes rev-vdW-DF2's change with spin less the clean slab's, of -0.02 eV.", "CH3CH(CH2)O* had the program's warning on its electronic state: unconfirmed state.", "H* has no spin in r²SCAN+rVV10, which would make the slab a stronger magnet. Its energy includes rev-vdW-DF2's change with spin less the clean slab's, of -0.03 eV.", "H* had the program's warning on its electronic state: changed order, unconfirmed state.", "The top has no spin in r²SCAN+rVV10, which would make the slab a stronger magnet. Its energy includes rev-vdW-DF2's change with spin less the clean slab's, of -0.02 eV.", "The top had the program's warning on its electronic state: unconfirmed state."]}, "run_times": ["a search for a fragment's poses with the learned potential PET-MAD (101 atoms): 718 s on 16 vCPUs (Intel Xeon).", "a search for a step's saddles with the learned potential PET-MAD (101 atoms): 1,660 s on 16 vCPUs (Intel Xeon).", "rev-vdW-DF2 search for a saddle and its ends in our DFT code, with the learned potential PET-MAD choosing the steps (101 atoms): 2,760 s on 16 vCPUs (AMD EPYC).", "rev-vdW-DF2 relaxation of a slab in our DFT code (90 atoms): 360 s on 16 vCPUs (AMD EPYC).", "rev-vdW-DF2 single point on a slab in our DFT code, with a search for lower electronic states, 4 runs (90 to 101 atoms): 38 to 9,352 s each on 16 vCPUs (AMD EPYC, Intel Xeon).", "r²SCAN+rVV10 single point on a slab in our DFT code, with a search for lower electronic states, 2 runs (90 to 101 atoms): 267 to 334 s each on 16 vCPUs (Intel Xeon).", "optB88-vdW single point on a slab in our DFT code, with a search for lower electronic states (90 atoms): 889 s on 16 vCPUs (AMD EPYC).", "RPBE single point on a slab in our DFT code, with a search for lower electronic states (90 atoms): 1,175 s on 16 vCPUs (AMD EPYC).", "searches for saddles and their ends with a learned potential, and not DFT (101 atoms): 18 s on one shared H100.", "rev-vdW-DF2 single point on a slab in our DFT code, with a search for lower electronic states (101 atoms): 4,264 s on 32 vCPUs (Intel Xeon).", "optB88-vdW single point on a slab in our DFT code, with a search for lower electronic states (101 atoms): 811 s on 32 vCPUs (AMD EPYC).", "RPBE single point on a slab in our DFT code, with a search for lower electronic states (101 atoms): 987 s on 32 vCPUs (Intel Xeon).", "rev-vdW-DF2 force constants of an adsorbate by finite differences in our DFT code, 2 runs (101 atoms): 1,767 to 2,202 s each on 16 vCPUs (AMD EPYC, Intel Xeon)."]}